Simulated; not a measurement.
{"material": "amorphous Hf₈₄Al₁₀La₆ oxide", "family": "amorphous high-κ oxides", "design": {"base": "Hf", "second": "La", "second_percent": 6, "third": "Al", "third_percent": 10, "fourth": null, "fourth_percent": 0, "nitrogen": 0}, "nominal_atomic_percent": {"Al": 3.42, "Hf": 28.77, "La": 2.05, "O": 65.75}, "method": "One cell of this glass, which learned potentials quenched from the melt and DFT then relaxed. One cell's values scatter about the glass's. Springs kept the hot anions from pairing. So fast a quench leaves more disorder than a real glass has, and the composition may really crystallise or unmix. VASP then calculated the cells in r²SCAN+rVV10 at one k-point, without spin. A cell counts as relaxed if no force is over 0.15 eV/Å. A learned potential proposes how the ions follow a strain or a field, and directions in which it slides are pinned. That can leave one cell's modulus a fifth too high. The moduli are Voigt's averages, an upper bound. Neighbours are counted within 1.32 times the cation's usual distance to its three nearest anions, and their means are over the cations. The mean bond length averages each kind of bond's median. The formation energy is from the elements' crystals and molecules, whose runs had their own cutoff and k-meshes, with no correction. The electrons' responses are plain r²SCAN's. The spectrum is of independent electrons on a finer mesh, with the empty bands raised by HSE06's shift. Tauc's line is fitted where α is 30,000 to 200,000 per cm, and no gap is given where it ends well below the cells' lowest transitions. The index is at 633 nm, from ε∞ in a finite field, with that spectrum's dispersion.", "check_against_measurements": {"summary": "Against measurements on dense films and bulk glasses of oxides and oxynitrides, this method's mean error, and its root-mean-square error in a change, were: density 1% low and 5% (45 cases); Young's modulus 18% low and 21% (29 cases); index 1% high and 3% (34 cases); dielectric constant κ 3% low and 37% (76 cases); Tauc gap 13% low and 23% (31 cases, and 1 with no value). Over amorphous materials of all sorts, they were 1% high and 2% for 50 bond lengths, and 1% high and 13% for 53 coordination numbers. No formation energy or thermal conductivity was compared.", "properties": {"density": {"bar": "met", "least_change_taken_as_resolved": "12%"}, "Young's modulus": {"bar": "missed, with an error in a change of 21% (23% among films), against a bar of 11% and 64% for predicting no change", "least_change_taken_as_resolved": "26%"}, "refractive index": {"bar": "missed, with an error in a change of 4.1% among films, against a bar of 3.5% and 19% for predicting no change", "least_change_taken_as_resolved": "7%"}, "dielectric constant κ": {"bar": "missed, with an error in a change of 37% (45% among films), against a bar of 15% and 90% for predicting no change", "least_change_taken_as_resolved": "57%"}, "Tauc gap": {"bar": "missed, with an error in a change of 23%, against a bar of 9% and 39% for predicting no change", "least_change_taken_as_resolved": "26%"}, "mean bond length": {"bar": "missed, with an error in a change of 2.7% among films, against a bar of 2% and 22% for predicting no change", "least_change_taken_as_resolved": "4%"}, "mean coordination number": {"bar": "missed, with an error in a change of 13% (15% among films), against a bar of 10% and 69% for predicting no change", "least_change_taken_as_resolved": "17%"}}}, "atoms_in_the_cell": {"Al": 3, "Hf": 29, "La": 1, "O": 64}, "density_g_per_cm3": 9.376, "youngs_modulus_gpa": 171.25, "mean_coordination": 6.606, "mean_bond_length_angstrom": 2.11, "formation_energy_ev_per_atom": -3.723, "static_dielectric_constant": 19.447, "refractive_index": 2.103, "tauc_gap_ev": 5.384, "bulk_modulus_gpa": 154.938, "shear_modulus_gpa": 65.075, "electronic_dielectric_constant": 4.3, "hse06_gap_between_levels_at_gamma_ev": 5.411, "failures": [], "structure_from_the_learned_potential": {"cubic_cell_side_angstrom": 10.466, "positions_angstrom": {"Al": [[5.265, 9.666, 8.697], [0.882, 6.458, 5.499], [5.904, 4.597, 4.686]], "Hf": [[4.662, 9.411, 1.223], [3.477, 6.145, 3.135], [4.778, 3.984, 10.381], [1.718, 3.517, 5.048], [10.04, 1.752, 2.894], [6.97, 1.188, 0.92], [1.544, 10.001, 4.678], [9.96, 1.444, 10.061], [6.938, 1.325, 4.25], [6.687, 7.194, 2.659], [4.871, 8.91, 4.905], [8.764, 8.548, 0.231], [0.321, 7.167, 2.444], [0.869, 8.63, 7.811], [8.787, 9.025, 4.398], [0.549, 4.576, 8.007], [8.679, 6.286, 6.428], [6.324, 6.916, 9.622], [1.99, 1.341, 7.871], [3.17, 6.788, 10.107], [8.45, 4.562, 0.575], [5.007, 1.638, 6.993], [3.831, 6.542, 6.901], [9.087, 4.59, 3.646], [8.123, 9.884, 7.694], [1.5, 9.746, 0.926], [6.493, 4.371, 7.751], [1.251, 4.31, 0.645], [8.934, 2.41, 6.579]], "La": [[3.846, 2.037, 2.796]], "O": [[3.121, 3.475, 0.916], [3.244, 4.221, 3.895], [0.393, 2.562, 1.129], [6.332, 0.354, 7.839], [0.426, 3.589, 3.519], [5.444, 5.712, 3.45], [1.237, 10.37, 9.384], [8.094, 0.731, 2.691], [10.104, 0.025, 4.156], [8.101, 0.33, 5.733], [5.664, 0.425, 2.525], [1.162, 10.416, 6.733], [3.114, 2.324, 6.413], [5.03, 3.096, 8.547], [10.082, 4.654, 9.814], [6.59, 8.254, 0.97], [6.825, 8.504, 4.239], [5.836, 2.96, 4.077], [2.155, 6.047, 1.442], [3.774, 7.115, 4.972], [5.75, 2.809, 1.106], [1.259, 8.921, 2.913], [8.238, 6.647, 10.344], [6.841, 2.685, 6.614], [8.299, 0.039, 10.258], [2.111, 5.316, 6.451], [4.674, 5.851, 8.673], [10.143, 5.323, 1.811], [4.767, 5.948, 0.716], [5.581, 0.154, 10.336], [5.448, 0.48, 5.345], [2.069, 5.141, 9.361], [8.613, 8.361, 6.342], [9.313, 1.095, 8.036], [0.275, 8.032, 0.551], [3.817, 0.408, 8.15], [10.29, 0.29, 1.329], [3.42, 10.017, 4.234], [5.148, 4.953, 6.261], [8.289, 2.553, 10.324], [3.132, 0.344, 1.358], [8.822, 8.204, 2.385], [6.966, 8.657, 8.84], [4.662, 8.292, 9.719], [6.731, 4.723, 9.807], [7.133, 6.316, 7.691], [7.586, 5.162, 5.062], [1.075, 2.653, 9.121], [1.556, 6.304, 3.863], [4.818, 8.421, 6.897], [8.738, 4.23, 7.531], [1.226, 8.197, 5.811], [0.016, 6.577, 7.422], [2.924, 8.341, 0.86], [10.252, 4.954, 5.524], [2.494, 7.573, 8.284], [9.596, 8.828, 8.752], [4.714, 8.033, 2.813], [7.727, 5.543, 2.313], [1.659, 1.592, 4.098], [8.595, 3.227, 2.244], [0.553, 2.816, 6.707], [8.764, 2.578, 4.582], [9.64, 7.063, 4.434]]}}, "structure_relaxed_by_dft": {"cubic_cell_side_angstrom": 10.437, "positions_angstrom": {"Al": [[5.235, 9.625, 8.643], [0.879, 6.438, 5.492], [5.876, 4.586, 4.684]], "Hf": [[4.655, 9.399, 1.218], [3.479, 6.138, 3.118], [4.751, 3.974, 10.351], [1.705, 3.534, 5.025], [10.027, 1.735, 2.885], [6.955, 1.189, 0.907], [1.545, 9.977, 4.664], [9.937, 1.438, 10.022], [6.922, 1.317, 4.234], [6.676, 7.18, 2.651], [4.862, 8.892, 4.89], [8.749, 8.528, 0.236], [0.327, 7.139, 2.452], [0.859, 8.603, 7.781], [8.763, 9.007, 4.387], [0.541, 4.556, 7.993], [8.654, 6.273, 6.409], [6.305, 6.904, 9.595], [1.979, 1.339, 7.84], [3.15, 6.772, 10.086], [8.413, 4.549, 0.573], [4.991, 1.64, 6.967], [3.826, 6.521, 6.888], [9.056, 4.568, 3.63], [8.099, 9.864, 7.688], [1.499, 9.712, 0.919], [6.498, 4.351, 7.736], [1.238, 4.301, 0.66], [8.92, 2.396, 6.544]], "La": [[3.837, 2.03, 2.793]], "O": [[3.098, 3.466, 0.923], [3.255, 4.215, 3.884], [0.376, 2.549, 1.113], [6.311, 0.354, 7.807], [0.438, 3.592, 3.473], [5.438, 5.712, 3.457], [1.22, 10.348, 9.352], [8.087, 0.711, 2.683], [10.085, 0.027, 4.148], [8.083, 0.333, 5.714], [5.662, 0.411, 2.521], [1.151, 10.389, 6.704], [3.101, 2.315, 6.376], [5.015, 3.093, 8.518], [10.043, 4.635, 9.793], [6.58, 8.242, 0.965], [6.808, 8.471, 4.258], [5.825, 2.954, 4.074], [2.128, 6.04, 1.446], [3.768, 7.099, 4.966], [5.727, 2.802, 1.105], [1.254, 8.896, 2.904], [8.213, 6.627, 10.329], [6.831, 2.672, 6.588], [8.271, 0.037, 10.203], [2.111, 5.301, 6.439], [4.645, 5.835, 8.679], [10.095, 5.312, 1.807], [4.732, 5.927, 0.752], [5.569, 0.158, 10.296], [5.426, 0.477, 5.321], [2.054, 5.129, 9.346], [8.624, 8.347, 6.337], [9.294, 1.099, 8.01], [0.286, 7.997, 0.553], [3.799, 0.404, 8.12], [10.249, 0.273, 1.313], [3.416, 9.995, 4.192], [5.135, 4.943, 6.261], [8.256, 2.541, 10.283], [3.12, 0.359, 1.334], [8.794, 8.17, 2.394], [6.941, 8.631, 8.811], [4.642, 8.269, 9.701], [6.704, 4.713, 9.786], [7.102, 6.302, 7.666], [7.561, 5.137, 5.058], [1.076, 2.656, 9.093], [1.56, 6.269, 3.866], [4.803, 8.415, 6.899], [8.727, 4.222, 7.505], [1.228, 8.173, 5.781], [0.022, 6.559, 7.391], [2.925, 8.316, 0.888], [10.236, 4.921, 5.506], [2.482, 7.561, 8.266], [9.566, 8.794, 8.741], [4.714, 8.019, 2.814], [7.696, 5.517, 2.312], [1.647, 1.592, 4.068], [8.56, 3.205, 2.229], [0.553, 2.802, 6.682], [8.757, 2.559, 4.553], [9.617, 7.027, 4.428]]}}, "run_times": ["melt and quench on the learned potential PET-MAD-S 1.6 (with VASP's single points, to correct its pressure), 6 runs (97 to 102 atoms): 3,452 to 8,901 s each on 4 vCPUs (AMD EPYC, Intel Xeon).", "r²SCAN+rVV10 relaxation in VASP, 6 runs (97 to 102 atoms): 358 to 1,126 s each on 16 vCPUs (AMD EPYC).", "r²SCAN response to a field in VASP, 4 runs (97 to 102 atoms): 2,144 to 2,527 s each on 16 vCPUs (AMD EPYC).", "r²SCAN+rVV10 force constants in VASP, 4 runs (97 to 102 atoms): 527 to 1,769 s each on 16 vCPUs (AMD EPYC).", "r²SCAN+rVV10 elastic constants in VASP, 6 runs (97 to 102 atoms): 1,004 to 2,261 s each on 16 vCPUs (AMD EPYC).", "HSE06 levels in VASP, 4 runs (97 to 102 atoms): 323 to 459 s each on 16 vCPUs (AMD EPYC).", "r²SCAN optical spectrum in VASP, 4 runs (97 to 102 atoms): 756 to 1,018 s each on 16 vCPUs (AMD EPYC)."]}